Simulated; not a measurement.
{"formula": "Y2Si4CN6", "space_group": "P2_1/c", "property": "electric field gradients and quadrupole couplings", "method": {"name": "r²SCAN", "program": "dft", "known_error": "In our tests on 74 crystals, 83 quadrupole couplings of various elements lay typically 10% from the measured ones, and within 25% four times in five, though small ones can be far off."}, "notes": ["The gradients are for atoms at rest. Vzz is the tensor's principal value of largest size. A coupling is the size of eQVzz/h, for the isotope's tabulated quadrupole moment Q (Stone, IAEA, INDC(NDS)-0833, 2021). A site's number counts its element's sites in the structure's order.", "The remaining notes are on the crystal's structure and ground state.", "The gap in r²SCAN is typically 20 to 30% too narrow, by our tests."], "caution": "Some of these results are doubtful; see the notes after them.", "values": {"sites": {"Y1": {"Vzz_1e21_V_per_m2": 14.5, "asymmetry": 0.35}, "Y2": {"Vzz_1e21_V_per_m2": 14.6, "asymmetry": 0.98}, "Si1": {"Vzz_1e21_V_per_m2": 1.19, "asymmetry": 0.25}, "Si2": {"Vzz_1e21_V_per_m2": 0.96, "asymmetry": 0.6}, "Si3": {"Vzz_1e21_V_per_m2": -0.6, "asymmetry": 0.65}, "Si4": {"Vzz_1e21_V_per_m2": -1.31, "asymmetry": 0.69}, "C": {"Vzz_1e21_V_per_m2": 0.29, "asymmetry": 0.56}, "N1": {"Vzz_1e21_V_per_m2": 2.13, "asymmetry": 0.38, "Vzz_axis": "at 37° to its shortest bond (to Si)", "isotope": "14N", "quadrupole_coupling_size_MHz": 1.05, "highest_NQR_line_MHz": 0.889}, "N2": {"Vzz_1e21_V_per_m2": 1.96, "asymmetry": 0.71, "Vzz_axis": "at 29° to its shortest bond (to Si)", "isotope": "14N", "quadrupole_coupling_size_MHz": 0.97, "highest_NQR_line_MHz": 0.901}, "N3": {"Vzz_1e21_V_per_m2": 2.09, "asymmetry": 0.51, "Vzz_axis": "at 39° to its shortest bond (to Si)", "isotope": "14N", "quadrupole_coupling_size_MHz": 1.03, "highest_NQR_line_MHz": 0.907}, "N4": {"Vzz_1e21_V_per_m2": 1.53, "asymmetry": 0.76, "Vzz_axis": "at 34° to its shortest bond (to Si)", "isotope": "14N", "quadrupole_coupling_size_MHz": 0.759, "highest_NQR_line_MHz": 0.712}, "N5": {"Vzz_1e21_V_per_m2": 2.19, "asymmetry": 0.31, "Vzz_axis": "at 43° to its shortest bond (to Si)", "isotope": "14N", "quadrupole_coupling_size_MHz": 1.08, "highest_NQR_line_MHz": 0.898}, "N6": {"Vzz_1e21_V_per_m2": 1.84, "asymmetry": 0.83, "Vzz_axis": "at 28° to its shortest bond (to Si)", "isotope": "14N", "quadrupole_coupling_size_MHz": 0.909, "highest_NQR_line_MHz": 0.87}}}, "structure": {"cell": {"a": 5.921, "b": 9.922, "c": 11.882, "beta": 119.63}, "sites": [["Y", "4e", 0.1562, 0.0875, 0.4185], ["Y", "4e", 0.1703, 0.066, 0.9053], ["Si", "4e", 0.1772, 0.2276, 0.659], ["Si", "4e", 0.2993, 0.706, 0.8238], ["Si", "4e", 0.3362, 0.7119, 0.5792], ["Si", "4e", 0.495, 0.5205, 0.2496], ["C", "4e", 0.4762, 0.7085, 0.2466], ["N", "4e", 0.0037, 0.2097, 0.0018], ["N", "4e", 0.0184, 0.2378, 0.2455], ["N", "4e", 0.2015, 0.054, 0.6371], ["N", "4e", 0.2603, 0.5361, 0.7788], ["N", "4e", 0.4405, 0.5441, 0.6016], ["N", "4e", 0.4614, 0.7155, 0.9901]], "relaxed_in": "r²SCAN", "starting_structure": "a calculated one from the Materials Project"}, "ground_state": {"method": "r²SCAN", "program": "dft", "energy_above_hull_meV_per_atom": 0, "magnetic_order": "none"}, "notes_on_the_results": {"notes": ["By Löwdin's projections, N1's p orbital along the axis of Vzz holds 1.42 electrons, and the two across it 1.55 each on average; N3's p orbital along the axis of Vzz holds 1.43 electrons, and the two across it 1.55 each on average; N5's p orbital along the axis of Vzz holds 1.43 electrons, and the two across it 1.55 each on average. These counts move charge from anions to cations, so they compare only between sites with like neighbours, and to about 0.03 electron. In our tests an imbalance of under 0.2 electron followed the gradient poorly.", "Where the asymmetry is near 1, Vzz's sign and axis say little."]}, "run_times": {"this_property": ["r²SCAN single point with electric field gradients (52 atoms, 60 k-points): 16 s on 16 vCPUs (AMD EPYC).", "r²SCAN single point (52 atoms, 60 k-points): 25 s on 16 vCPUs (AMD EPYC).", "Together these used 11 vCPU-minutes."]}}